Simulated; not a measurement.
{"material": "amorphous SiO₂/largely crystalline HfO₂ with an oxide layer of 75% Dy and 25% Sn", "family": "dipole layers between amorphous silica and largely crystalline hafnia", "design": {"dopant": "Dy", "codopant": "Sn", "share": 25}, "added_cations_1e14_per_cm2": {"Dy": 5.44, "Sn": 1.81}, "method": "Learned potentials made this structure. NEP89 quenched the two films, and PET-MAD relaxed them, and then, with every mass set to 25 u, melted the middle of the stack at 5000 K, held it at 3200 K for 4.5 ps, cooled it to 1400 K in 9 ps and then to 100 K, and relaxed it. r²SCAN in our DFT code at 500 eV (PAW, Γ point, dipole correction) then relaxed it for up to 12 steps, towards 0.12 eV/Å. Atoms tagged 0 stayed where the potentials put them, and those tagged 2 moved as one body. The undoped stacks' and crystalline oxides' values were calculated beforehand in our DFT code, with the same PAW files. A threshold shift is the vacuum step of a blank, which is the same stack with a layer of HfO₂, less this stack's. The learned potential is poor for open 4f shells, so it melted Y in place of Dy, and only the DFT relaxation tells the two apart. There Dy is trivalent, with its 4f electrons held in the core, so their levels are left out of the gap.", "check_against_measurements": "This method missed its check: for six elements, differences between mean shifts were 0.32 V off, where 0.25 was allowed and predicting no change gives 0.44. That supports a large change's direction, and not its size. The other quantities are unchecked. Measured with Dy alone, in other stacks: about −0.25 V from a 1 nm cap, of which an unknown share reached the interface (Van Elshocht et al., Journal of Vacuum Science and Technology B 27, 209, 2009). No measured shift was compared for Sn.", "limits": "There is no silicon channel, gate metal or fixed charge, and the layer was put at the interface by hand. The potentials have no explicit long-range electrostatics. PET-MAD's energies favour large dipoles more than r²SCAN's do, so it probably exaggerates differences between layers. The slab's free faces can set its gap. The melt's height is fixed by an assumed volume for each oxide, which the added thickness mostly repeats.", "note": "This is one small glass. Its step scatters from glass to glass by 0.6 to 1.2 V, depending on the layer, so only the mean of many is a prediction. A state's shares are as our DFT code divides it among the atoms, and another division would give other shares.", "caution": "Some of these results are doubtful; see the notes after them.", "zero_of_the_shifts": "The blank only adds HfO₂ to HfO₂, which should shift nothing, yet its vacuum step lies 0.26 ± 0.05 V from that of the stack with no layer, for an unknown cause. So the zero of these shifts is unsure by about that much, and those from the blank were mostly more negative than the measured ones. This layer's mean shift is negative from the blank and positive from the stack with no layer, so the calculation doesn't show which way it moves a threshold.", "threshold_shift_of_all_cells_V": {"mean": -0.245, "standard_error": 0.073, "cells": 123, "mean_from_the_stack_with_no_layer": 0.01}, "left_out_of_the_mean_because": "the gap was under 0.2 eV", "r2SCAN": {"vacuum_step_hafnia_less_silica_eV": -0.474, "slab_gap_eV": 0.015, "highest_filled_state_shares": {"Si": 0.03, "O": 0.59, "Hf": 0.01, "Dy": 0.0, "Sn": 0.37}, "lowest_empty_state_shares": {"Si": 0.0, "O": 0.92, "Hf": 0.04, "Dy": 0.0, "Sn": 0.03}, "threshold_shift_V": -1.034, "largest_force_left_eV_per_angstrom": 0.085, "dopants": {"Dy": {"effective_coordination_number": 5.23, "oxygen_bond_angstrom": 2.263, "share_of_its_oxygens_on_Si": 0.57, "share_of_its_oxygens_on_Hf": 0.61}, "Sn": {"effective_coordination_number": 3.57, "oxygen_bond_angstrom": 2.026, "share_of_its_oxygens_on_Si": 0.75, "share_of_its_oxygens_on_Hf": 0.25}}, "Si_O_Si_bridges": 39, "oxygens_on_one_Si": 18, "O_O_bonds": 0}, "structure_from_the_learned_potentials": {"cell_angstrom": [10.5, 10.5, 29.0], "elements": "Si O O O O O O Si O Si O O Si O Si Si O O O O O O O Si O Si Si Si O Si O O Si O Si O O O Si Si O O O O O O Si Si O O O O O O Si Si O O O O O Si Si O O O O Si O Si O Si O Hf Hf O Hf Hf Hf O O Hf Hf O O Hf Hf O Hf O O O O O O O Hf O Hf Hf O O O Hf O O O O O O Hf O O Hf O O O Hf O O O Hf O O O Hf O Hf O O O O O O O Hf Hf O Hf Hf O O O O O O Dy O O Sn O O Dy O Sn O Dy O Dy O Dy O Dy O O", "tags": "000101010101000101100110101010011100000101101001111000110010110010111110122221212221221211212122211112212211221111111222222112211121212112212111111111111111111111111", "positions_angstrom": [[4.192, 7.309, 6.197], [10.113, 2.678, 6.873], [5.676, 0.878, 5.075], [5.81, 6.182, 11.966], [7.445, 2.252, 6.581], [5.353, 8.582, 13.105], [2.158, 2.069, 6.352], [5.241, 8.503, 14.794], [2.629, 6.923, 5.97], [9.023, 9.334, 11.92], [1.363, 6.406, 8.298], [3.363, 7.018, 12.403], [7.486, 5.762, 8.532], [6.693, 7.176, 8.419], [5.198, 10.013, 5.894], [7.795, 0.447, 9.575], [8.448, 8.192, 6.331], [7.871, 5.6, 10.102], [10.144, 6.935, 10.165], [10.499, 6.681, 5.93], [5.989, 3.708, 5.208], [3.845, 4.55, 11.791], [1.877, 8.403, 9.888], [3.377, 1.341, 7.148], [0.877, 7.12, 19.961], [1.363, 6.176, 6.67], [8.678, 2.868, 15.288], [5.959, 2.256, 5.958], [3.705, 8.507, 15.342], [1.162, 3.162, 7.034], [6.44, 9.789, 6.916], [1.898, 5.81, 10.675], [2.603, 5.564, 12.09], [8.142, 0.074, 11.138], [8.837, 1.728, 7.178], [5.156, 6.067, 5.838], [8.263, 9.516, 8.734], [6.666, 4.734, 7.578], [5.213, 7.354, 9.036], [3.02, 4.135, 15.452], [4.788, 8.552, 5.291], [6.13, 3.664, 10.797], [4.9, 5.793, 9.591], [4.737, 2.256, 7.058], [6.305, 1.127, 9.642], [1.644, 3.34, 8.589], [6.424, 5.077, 5.984], [5.468, 2.148, 10.678], [5.536, 1.442, 12.109], [0.062, 9.565, 11.611], [3.687, 5.626, 15.084], [8.926, 6.031, 7.848], [8.643, 1.626, 8.786], [3.774, 10.405, 6.564], [5.212, 4.986, 10.996], [8.884, 6.49, 11.07], [4.245, 7.67, 7.795], [7.83, 5.786, 5.483], [5.024, 8.2, 10.44], [1.404, 4.589, 6.347], [9.233, 5.652, 12.377], [1.21, 6.949, 9.789], [8.938, 6.659, 6.338], [8.978, 0.225, 6.566], [9.349, 2.771, 16.768], [2.813, 1.052, 8.645], [1.536, 4.553, 16.013], [2.463, 2.319, 9.666], [1.626, 1.906, 10.975], [4.865, 7.521, 11.964], [8.272, 7.962, 11.463], [8.029, 9.513, 7.124], [2.307, 1.664, 18.132], [9.587, 1.619, 23.498], [4.34, 9.452, 22.397], [0.841, 8.013, 23.921], [6.088, 1.617, 23.498], [8.216, 3.12, 18.538], [9.587, 6.868, 23.497], [4.383, 9.491, 20.334], [2.589, 8.336, 22.104], [7.837, 9.455, 22.4], [2.589, 6.865, 23.494], [6.209, 8.869, 17.941], [0.835, 5.573, 23.864], [0.838, 4.202, 22.395], [9.576, 6.069, 19.796], [7.833, 5.575, 23.87], [4.216, 2.832, 18.478], [4.703, 6.854, 19.64], [7.84, 2.767, 23.924], [7.878, 4.29, 20.266], [6.089, 3.088, 22.109], [0.804, 9.884, 20.174], [7.84, 8.017, 23.925], [4.338, 8.014, 23.923], [7.837, 4.205, 22.398], [4.157, 1.692, 20.044], [7.982, 7.344, 16.8], [6.063, 8.399, 19.835], [7.831, 9.568, 20.286], [2.589, 3.085, 22.103], [4.336, 2.764, 23.923], [2.849, 0.284, 19.79], [7.834, 0.326, 23.873], [9.576, 0.366, 21.913], [4.212, 3.632, 16.466], [10.153, 10.161, 17.883], [0.841, 2.764, 23.922], [2.584, 0.361, 21.912], [2.602, 5.819, 19.705], [7.708, 1.09, 18.356], [4.389, 4.389, 20.26], [6.587, 0.056, 17.054], [0.863, 4.601, 20.196], [9.789, 2.201, 19.446], [8.276, 1.33, 14.872], [0.839, 9.452, 22.396], [9.587, 8.34, 22.109], [6.084, 0.365, 21.913], [0.835, 0.323, 23.865], [4.338, 4.203, 22.396], [2.585, 5.611, 21.911], [9.475, 4.767, 18.306], [2.686, 9.526, 18.247], [6.089, 6.866, 23.497], [6.082, 5.614, 21.911], [6.134, 5.332, 19.648], [8.88, 6.263, 15.445], [9.489, 7.481, 18.189], [4.339, 0.323, 23.868], [2.144, 6.835, 17.809], [6.09, 8.338, 22.109], [6.694, 5.997, 17.678], [9.576, 5.615, 21.912], [2.269, 7.062, 15.807], [9.376, 0.264, 19.605], [9.588, 3.09, 22.109], [2.589, 1.616, 23.496], [0.888, 8.52, 18.382], [4.338, 5.572, 23.867], [0.904, 6.985, 14.414], [7.514, 6.887, 20.023], [2.763, 4.306, 18.453], [7.329, 3.725, 15.272], [9.848, 3.463, 14.231], [9.979, 10.06, 15.457], [1.163, 0.862, 14.886], [1.497, 4.792, 13.007], [10.2, 5.49, 14.109], [4.839, 1.009, 17.282], [8.096, 9.271, 16.252], [0.806, 3.446, 18.078], [6.148, 7.309, 15.368], [0.784, 10.098, 9.769], [6.176, 3.576, 18.372], [5.828, 5.061, 15.924], [3.009, 2.961, 14.353], [6.875, 0.404, 13.397], [8.699, 9.627, 13.463], [2.807, 0.177, 16.402], [5.763, 10.04, 15.1], [1.317, 2.417, 13.298], [1.179, 8.808, 16.279], [4.024, 2.595, 10.057]]}, "structure_after_r2SCAN": {"cell_angstrom": [10.5, 10.5, 29.0], "elements": "Si O O O O O O Si O Si O O Si O Si Si O O O O O O O Si O Si Si Si O Si O O Si O Si O O O Si Si O O O O O O Si Si O O O O O O Si Si O O O O O Si Si O O O O Si O Si O Si O Hf Hf O Hf Hf Hf O O Hf Hf O O Hf Hf O Hf O O O O O O O Hf O Hf Hf O O O Hf O O O O O O Hf O O Hf O O O Hf O O O Hf O O O Hf O Hf O O O O O O O Hf Hf O Hf Hf O O O O O O Dy O O Sn O O Dy O Sn O Dy O Dy O Dy O Dy O O", "tags": "000101010101000101100110101010011100000101101001111000110010110010111110122221212221221211212122211112212211221111111222222112211121212112212111111111111111111111111", "positions_angstrom": [[4.192, 7.309, 6.197], [10.113, 2.678, 6.873], [5.676, 0.878, 5.075], [5.828, 6.28, 11.958], [7.445, 2.252, 6.581], [5.412, 8.796, 12.945], [2.158, 2.069, 6.352], [5.284, 8.775, 14.615], [2.629, 6.923, 5.97], [8.969, 9.379, 11.854], [1.363, 6.406, 8.298], [3.408, 7.193, 12.348], [7.486, 5.762, 8.532], [6.693, 7.176, 8.419], [5.198, 10.013, 5.894], [7.745, 0.464, 9.534], [8.448, 8.192, 6.331], [7.881, 5.613, 10.097], [10.132, 7.051, 10.106], [10.499, 6.681, 5.93], [5.989, 3.708, 5.208], [3.845, 4.67, 11.797], [1.85, 8.54, 9.753], [3.377, 1.341, 7.148], [0.974, 7.431, 19.715], [1.363, 6.176, 6.67], [8.71, 3.051, 15.061], [5.959, 2.256, 5.958], [3.746, 8.785, 15.123], [1.162, 3.162, 7.034], [6.44, 9.789, 6.916], [1.94, 6.005, 10.663], [2.641, 5.738, 12.076], [8.096, 0.137, 11.099], [8.837, 1.728, 7.178], [5.156, 6.067, 5.838], [8.263, 9.516, 8.734], [6.666, 4.734, 7.578], [5.213, 7.354, 9.036], [3.087, 4.383, 15.241], [4.788, 8.552, 5.291], [6.113, 3.727, 10.78], [4.89, 5.822, 9.597], [4.737, 2.256, 7.058], [6.273, 1.185, 9.575], [1.644, 3.34, 8.589], [6.424, 5.077, 5.984], [5.452, 2.219, 10.622], [5.474, 1.502, 12.033], [0.012, 9.652, 11.536], [3.686, 5.873, 14.777], [8.926, 6.031, 7.848], [8.643, 1.626, 8.786], [3.774, 10.405, 6.564], [5.22, 5.061, 11.012], [8.883, 6.561, 11.011], [4.245, 7.67, 7.795], [7.83, 5.786, 5.483], [5.046, 8.277, 10.372], [1.404, 4.589, 6.347], [9.267, 5.76, 12.318], [1.192, 7.059, 9.736], [8.938, 6.659, 6.338], [8.978, 0.225, 6.566], [9.362, 3.052, 16.541], [2.813, 1.052, 8.645], [1.587, 4.749, 15.807], [2.472, 2.338, 9.628], [1.605, 1.768, 10.878], [4.914, 7.653, 11.902], [8.229, 8.023, 11.376], [8.029, 9.513, 7.124], [2.384, 1.939, 17.873], [9.669, 1.982, 23.221], [4.421, 9.816, 22.12], [0.922, 8.377, 23.644], [6.17, 1.981, 23.221], [8.3, 3.4, 18.31], [9.669, 7.232, 23.22], [4.476, 9.871, 20.045], [2.671, 8.699, 21.827], [7.919, 9.819, 22.123], [2.67, 7.228, 23.217], [6.196, 9.142, 17.706], [0.917, 5.936, 23.586], [0.92, 4.565, 22.118], [9.679, 6.344, 19.518], [7.915, 5.938, 23.593], [4.322, 3.104, 18.149], [4.749, 7.152, 19.452], [7.921, 3.131, 23.647], [7.978, 4.653, 19.996], [6.17, 3.451, 21.831], [0.896, 10.203, 19.905], [7.921, 8.38, 23.647], [4.419, 8.377, 23.646], [7.919, 4.568, 22.121], [4.268, 2.016, 19.791], [8.011, 7.578, 16.65], [6.151, 8.711, 19.602], [7.892, 9.87, 20.01], [2.67, 3.449, 21.826], [4.418, 3.128, 23.645], [2.89, 0.616, 19.507], [7.915, 0.689, 23.595], [9.658, 0.729, 21.636], [4.352, 4.0, 16.221], [10.23, 10.431, 17.626], [0.922, 3.127, 23.645], [2.666, 0.724, 21.635], [2.688, 6.116, 19.432], [7.787, 1.36, 18.13], [4.439, 4.731, 19.989], [6.658, 0.314, 16.852], [0.927, 4.922, 19.91], [9.877, 2.49, 19.199], [8.375, 1.488, 14.7], [0.921, 9.815, 22.119], [9.669, 8.703, 21.832], [6.165, 0.728, 21.635], [0.917, 0.686, 23.588], [4.42, 4.566, 22.118], [2.667, 5.974, 21.634], [9.549, 5.05, 18.033], [2.771, 9.82, 18.001], [6.17, 7.229, 23.22], [6.164, 5.978, 21.634], [6.22, 5.624, 19.344], [8.835, 6.424, 15.296], [9.608, 7.747, 17.916], [4.42, 0.686, 23.591], [2.245, 7.104, 17.558], [6.171, 8.702, 21.832], [6.662, 6.182, 17.366], [9.658, 5.978, 21.634], [2.323, 7.342, 15.569], [9.45, 0.566, 19.342], [9.67, 3.453, 21.832], [2.67, 1.979, 23.218], [0.974, 8.809, 18.147], [4.42, 5.935, 23.59], [0.878, 7.209, 14.26], [7.58, 7.198, 19.62], [2.841, 4.565, 18.203], [7.341, 3.865, 14.927], [9.906, 3.625, 14.046], [10.027, 10.247, 15.294], [1.184, 1.079, 14.711], [1.523, 4.956, 12.956], [10.232, 5.66, 14.038], [4.903, 1.322, 17.029], [8.126, 9.504, 16.103], [0.873, 3.724, 17.819], [6.2, 7.592, 15.167], [0.84, 10.26, 9.823], [6.263, 3.788, 18.222], [5.936, 5.364, 15.48], [3.07, 3.104, 14.258], [6.947, 0.598, 13.271], [8.691, 9.686, 13.391], [2.872, 0.443, 16.13], [5.798, 10.304, 14.93], [1.344, 2.604, 13.217], [1.279, 9.08, 16.045], [3.992, 2.683, 10.03]]}, "notes_on_the_results": {"known_limit": "Where our DFT code holds a lanthanide's 4f shell in the core, it uses pslibrary's PAW files with an added f projector. That projector was set by agreement with VASP, so a repeat in VASP isn't wholly independent. "}, "run_times": ["melt and quench of 2 cells with the learned potential PET-MAD, 64 runs (165 atoms): 2,145 to 5,283 s each on 4 vCPUs (AMD EPYC, Intel Xeon).", "r²SCAN relaxation in our DFT code, 126 runs (165 atoms): 118 to 1,327 s each on 16 vCPUs (AMD EPYC, Intel Xeon).", "HSE06 single point in our DFT code, 4 runs (165 atoms): 868 to 1,175 s each on 16 vCPUs (AMD EPYC, Intel Xeon)."]}